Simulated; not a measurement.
{"formula": "MgHfAu2", "space_group": "Fm-3m", "property": "relaxed structure and formation energy", "method": {"name": "r²SCAN", "program": "our DFT code", "known_error": "On alloys and other crystals with few anions or none in our tests, it missed measured formation enthalpies by 0.05 eV per atom and volumes by 1.5% on average. Its competing phases and elements may have used any of our builds. Put on one zero, their energies agreed within 0.13 meV per atom in nine of ten, but about one magnetic run in fifty ended in another state."}, "notes": ["A learned potential took the relaxation's first steps, and DFT finished it. No distortion of lower symmetry was looked for, except any that an order of spins or orbitals brings, so the crystal may be unstable against one.", "The values with spin–orbit coupling rest on a further run, with no atom moved. All the others leave it out. In our tests on six compounds, our DFT code and VASP differed by 0.01 eV per atom on average in the coupling's effect on the formation energy.", "The hull is built from a list of measured and predicted phases of these elements, in the same method. Most of those were relaxed by a learned potential and then loosely by DFT, which in a few left the potential's cell as it was.", "In our tests the cohesive energies of 22 transition metals missed by 0.4 eV per atom on average, and a compound carries its elements' errors in proportion.", "The states at the Fermi level are averaged over about 0.1 eV.", "The formation energy is relative to hcp Mg, hcp Hf and fcc Au.", "Our list of phases has no other structure of this formula, so none was compared.", "The relaxed crystal is itself among the listed phases, one from the Materials Project."], "values": {"formation_energy_eV_per_atom": -0.595, "energy_above_hull_meV_per_atom": 2, "cohesive_energy_eV_per_atom": 4.32, "band_gap_eV": 0.0, "states_at_fermi_level_per_eV_per_atom": 0.48, "unenhanced_sommerfeld_coefficient_mJ_per_K2_per_mol_of_atoms": 1.14, "density_g_per_cm3": 13.48, "volume_Å3_per_atom": 18.38, "magnetic_order": "none", "formation_energy_with_spin_orbit_eV_per_atom": -0.622, "band_gap_with_spin_orbit_eV": 0.0, "states_at_fermi_level_with_spin_orbit_per_eV_per_atom": 0.5, "dimensions_of_bonding": 3, "is_polar": false, "nearest_neighbours_Å": {"Hf–Au": 2.88, "Mg–Au": 2.88}, "neighbours": {"Mg": "8 Au at 2.88 Å and 6 Hf at 3.32 Å", "Hf": "8 Au at 2.88 Å and 6 Mg at 3.32 Å", "Au": "4 Hf at 2.88 Å, 4 Mg at 2.88 Å and 6 Au at 3.32 Å"}, "lowest_mixture_of_other_formulas": [{"formula": "HfAu", "space_group": "P4/nmm", "share_of_atoms": 0.5, "formation_energy_eV_per_atom": -0.584, "structure_is_from": "the Materials Project"}, {"formula": "MgAu", "space_group": "Pm-3m", "share_of_atoms": 0.5, "formation_energy_eV_per_atom": -0.61, "structure_is_from": "the Materials Project"}], "energy_above_that_mixture_meV_per_atom": 2}, "structure": {"cell": {"a": 6.649}, "sites": [["Mg", "4a", 0, 0, 0], ["Hf", "4b", 0.5, 0.5, 0.5], ["Au", "8c", 0.25, 0.25, 0.25]], "relaxed_in": "r²SCAN", "before_relaxation": {"source": "a calculated one from the Alexandria database", "space_group": "Fm-3m", "cell": {"a": 6.693}, "sites": [["Mg", "4a", 0, 0, 0], ["Hf", "4b", 0.5, 0.5, 0.5], ["Au", "8c", 0.25, 0.25, 0.25]]}}, "notes_on_the_results": {"notes": ["No lower state came from starting with parallel or opposed spins."]}, "run_times": {"relaxation_and_ground_state": ["The learned potential PET-MAD, first guess at the structure, which DFT may not use (4 atoms): 17 s on 4 vCPUs (AMD EPYC).", "Our DFT code, r²SCAN single point, 8 runs: from 4 s (4 atoms, 432 k-points, light settings) to 16 s (8 atoms, 256 k-points, spin-polarised, light settings) on 4 vCPUs (AMD EPYC), summing to 58 s.", "Our DFT code, r²SCAN relaxation, 2 runs (4 atoms, 4 steps): 9 s (8×8×8 k-mesh) and 15 s (14×14×14 k-mesh) on 4 vCPUs (AMD EPYC).", "Our DFT code, r²SCAN single point with band energies (4 atoms, 9×9×9 k-mesh, bands at 108 k-points): 7 s on 4 vCPUs (AMD EPYC).", "Our DFT code, r²SCAN single point with density of states (4 atoms, 12×12×12 k-mesh): 13 s on 4 vCPUs (AMD EPYC).", "Our DFT code, r²SCAN+SOC single point with density of states (4 atoms, 12×12×12 k-mesh): 9 s on 16 vCPUs (AMD EPYC).", "Together these used 10 vCPU-minutes."]}}